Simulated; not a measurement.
{"formula": "ScCo2Si2", "space_group": "I4/mmm", "property": "orbital make-up of the electronic states", "method": {"name": "r²SCAN, with Löwdin's projections of the states", "program": "our DFT code", "known_error": "In our tests on 61 crystals, our DFT code and VASP agreed within 0.05 eV on a centre and 1 point on a share nine times in ten, but another choice of orbitals often changes a share by 10 to 60% of itself, and typically moves a centre by 0.1 eV, or by 0.3 for an early metal's d and 0.7 for a metal's p."}, "notes": ["Our DFT code projects the states on free atoms' orbitals, made orthogonal by Löwdin's method, and our own script averages over energy, so counts and shares are approximate.", "A shell's centre is the mean energy of the middle 80% of its filled states, over all its element's atoms, and its marks are the means around their 10% and 90% points. Its count includes its share of the bonds, so a formally empty shell has one too.", "Energies are from the Fermi level, and states are counted down to −12 eV, or −17 for Sc 3d and Si 3p. A shell may have gaps between its marks, so its centre is a mean and needn't be a level. Weight in a distant band can pull a mark far out, and the centre too.", "Densities of states are of both spins, and are converged to about 5%, except beside narrow peaks and in dips. Those at the Fermi level are averaged over about 0.1 eV, so beside a steep edge they take in its tail.", "The rest of the states lies in shells that aren't named, such as most elements' outer s, or in no orbital, as between the atoms. Most metals' empty p shells aren't projected on, so their neighbours' counts and shares take in part of that weight.", "The d shell of Sc is wide enough to take in part of the neighbours' states, so its weight in the filled states and at the Fermi level can be too high."], "values": {"filled_shells": {"Sc 3d": {"electrons_per_atom": 1.9, "centre_eV": -2.43, "lower_mark_eV": -7.0, "upper_mark_eV": -0.4}, "Co 3d": {"electrons_per_atom": 8.0, "centre_eV": -2.18, "lower_mark_eV": -4.1, "upper_mark_eV": -0.9}, "Si 3p": {"electrons_per_atom": 3.1, "centre_eV": -3.98, "lower_mark_eV": -7.0, "upper_mark_eV": -1.7}}, "states_at_the_fermi_level_per_eV_per_atom": 0.42, "mean_states_per_eV_per_atom_in_ranges_from_the_fermi_level": {"−1.5 to 0 eV": 0.84, "−0.3 to 0 eV": 0.38, "0 to 0.3 eV": 0.45, "0 to 1.5 eV": 0.57}, "shares_at_the_fermi_level_percent": {"Co 3d": 46, "Sc 3d": 29, "Si 3p": 16, "the rest": 10}, "states_at_the_fermi_level_per_eV_per_atom_of_its_element": {"Sc 3d": 0.6, "Co 3d": 0.48, "Si 3p": 0.16}}, "structure": {"cell": {"a": 3.745, "c": 9.547}, "sites": [["Sc", "2a", 0, 0, 0], ["Co", "4d", 0, 0.5, 0.25], ["Si", "4e", 0, 0, 0.3753]], "relaxed_in": "r²SCAN", "starting_structure": "a calculated one from the Materials Project"}, "ground_state": {"method": "r²SCAN", "program": "our DFT code", "energy_above_hull_meV_per_atom": 0, "magnetic_order": "none"}, "notes_on_the_results": {"notes": ["Within 1.5 eV of the Fermi level the density of states, per eV and atom and averaged over about 0.1 eV, is highest (1.89) at the lower end of that range. Within 1.5 eV of the Fermi level it is lowest (0.34) at the upper end of that range."]}, "run_times": {"this_property": ["Our DFT code, r²SCAN single point with density of states (5 atoms, 10×10×10 k-mesh, 19×19×19 k-mesh for the density of states): 31 s on 4 vCPUs (Intel Xeon)."]}}